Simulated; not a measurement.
{"material": "amorphous SiO₂/largely crystalline HfO₂ with an oxide layer of 50% Nb and 50% Tm, at 10.9×10¹⁴ cations/cm²", "family": "thinner and thicker dipole layers between amorphous silica and largely crystalline hafnia", "design": {"dopant": "Nb", "codopant": "Tm", "share": 50, "cations": 12}, "added_cations_1e14_per_cm2": {"Nb": 5.44, "Tm": 5.44}, "method": "Learned potentials made this structure. NEP89 quenched the two films, and PET-MAD relaxed them, and then, with every mass set to 25 u, melted the middle of the stack at 5000 K, held it at 3200 K for 4.5 ps, cooled it to 1400 K in 9 ps and then to 100 K, and relaxed it. r²SCAN in our DFT code at 500 eV (PAW, Γ point, dipole correction) then relaxed it for up to 12 steps, towards 0.12 eV/Å. Atoms tagged 0 stayed where the potentials put them, and those tagged 2 moved as one body. The undoped stacks' and crystalline oxides' values were calculated beforehand in our DFT code, with the same PAW files. A threshold shift is the vacuum step of a blank, which is the same stack with a layer of HfO₂, less this stack's. The learned potential is poor for open 4f shells, so it melted Lu in place of Tm, and only the DFT relaxation tells the two apart. There Tm is trivalent, with its 4f electrons held in the core, so their levels are left out of the gap. The blank's layer has as many cations as this one. What HSE06 adds to the blank is taken from a blank with eight. No cell was tested for whether bonds still join the silica to the hafnia.", "check_against_measurements": "At this dose the method failed its check. With La, Al and Y, mean shifts from the blank were 0.37 V off, where predicting no shift gives 0.29, though the three came out in the measured order. From the stack with no layer, which wasn't the check's zero, they were 0.20 V off. The measured values were interpolated or scaled from other doses, and the other elements and quantities are unchecked at this one. No measured shift was compared for Nb. No measured shift was compared for Tm.", "limits": "There is no silicon channel, gate metal or fixed charge, and the layer was put at the interface by hand. The potentials have no explicit long-range electrostatics. PET-MAD's energies favour large dipoles more than r²SCAN's do, so it probably exaggerates differences between layers. The slab's free faces can set its gap. The melt's height is fixed by an assumed volume for each oxide, which the added thickness mostly repeats.", "note": "This is one small glass. Its step scatters from glass to glass by 0.6 to 1.2 V, depending on the layer, so only the mean of many is a prediction. A state's shares are as our DFT code divides it among the atoms, and another division would give other shares.", "caution": "Some of these results are doubtful; see the notes after them.", "zero_of_the_shifts": "The blank only adds HfO₂ to HfO₂, which should shift nothing, yet its vacuum step lies 0.41 ± 0.05 V from that of the stack with no layer, for an unknown cause. So the zero of these shifts is unsure by about that much, and those from the blank were mostly more negative than the measured ones. This layer's mean shift is negative from the blank and positive from the stack with no layer, so the calculation doesn't show which way it moves a threshold.", "threshold_shift_of_all_cells_V": {"mean": -0.107, "standard_error": 0.078, "cells": 128, "mean_from_the_stack_with_no_layer": 0.303}, "r2SCAN": {"vacuum_step_hafnia_less_silica_eV": -2.992, "slab_gap_eV": 2.178, "highest_filled_state_shares": {"O": 0.95, "Si": 0.03, "Hf": 0.0, "Tm": 0.02, "Nb": 0.0}, "lowest_empty_state_shares": {"O": 0.32, "Si": 0.0, "Hf": 0.02, "Tm": 0.02, "Nb": 0.65}, "threshold_shift_V": 1.188, "largest_force_left_eV_per_angstrom": 0.077, "dopants": {"Nb": {"effective_coordination_number": 4.95, "oxygen_bond_angstrom": 1.948, "share_of_its_oxygens_on_Si": 0.18, "share_of_its_oxygens_on_Hf": 0.39}, "Tm": {"effective_coordination_number": 5.35, "oxygen_bond_angstrom": 2.209, "share_of_its_oxygens_on_Si": 0.24, "share_of_its_oxygens_on_Hf": 0.41}}, "Si_O_Si_bridges": 42, "oxygens_on_one_Si": 12, "O_O_bonds": 0}, "structure_from_the_learned_potentials": {"cell_angstrom": [10.5, 10.5, 31.0], "elements": "O O Si O O O O O O Si Si O Si Si Si O O O Si O O O Si O O O Si Si O O Si O O O Si O Si O O Si O O O O O Si O Si O Si Si O O Si Si Si O O O O O Si O O O O Si Si O O O O Hf Hf O Hf O O Hf O Hf O O Hf Hf O Hf O Hf O O O O O O Hf O O O O O Hf O Hf O O Hf Hf O O Hf O O O O O O O O O Hf O O O O Hf O O Hf Hf Hf O O Hf O Hf Hf O O O O O Hf O O O O O Tm O Tm Nb O O Nb O Nb O O O O O O Nb O Tm O O O O O O O Nb Nb Tm O Tm O Tm", "tags": "100001000111110101000100000111101001000111011101100111001001000100101010111212121111222121222211111122111121212122212122121122121111222222221122111111111111111111111111111111111111", "positions_angstrom": [[5.376, 4.411, 10.21], [2.27, 1.735, 8.411], [4.449, 5.534, 6.214], [8.019, 7.15, 5.221], [8.524, 3.012, 6.446], [0.618, 4.495, 10.486], [5.318, 6.712, 5.473], [0.569, 9.319, 8.661], [6.514, 10.289, 7.711], [2.935, 0.781, 9.639], [0.598, 7.684, 11.808], [5.805, 8.57, 9.722], [10.09, 10.355, 16.754], [0.952, 0.071, 12.091], [6.81, 8.898, 8.529], [9.109, 2.996, 13.734], [5.598, 1.404, 5.848], [8.328, 9.056, 9.147], [6.651, 0.181, 6.113], [6.735, 7.722, 7.419], [9.37, 0.597, 7.865], [1.851, 7.553, 12.838], [8.494, 4.187, 7.558], [1.124, 5.967, 8.337], [9.398, 8.479, 6.912], [2.342, 7.92, 7.19], [1.857, 1.486, 6.824], [9.617, 3.993, 10.172], [4.289, 1.19, 10.384], [8.193, 5.872, 16.224], [8.955, 1.966, 12.454], [7.057, 4.287, 8.259], [7.534, 1.255, 12.377], [2.818, 5.676, 6.12], [5.484, 4.293, 8.603], [0.609, 9.084, 17.001], [4.62, 2.615, 6.346], [8.17, 0.663, 5.676], [8.886, 5.684, 7.142], [5.866, 8.014, 11.264], [0.17, 9.229, 11.62], [4.86, 6.746, 11.443], [1.88, 10.378, 6.592], [5.515, 9.228, 12.221], [9.208, 2.732, 11.044], [1.524, 5.681, 9.878], [4.791, 5.529, 7.809], [4.367, 5.241, 11.19], [7.797, 5.491, 13.122], [1.972, 9.331, 7.825], [1.638, 6.504, 6.87], [8.605, 5.225, 10.551], [8.602, 9.597, 16.696], [8.386, 6.244, 11.801], [9.27, 1.555, 6.542], [6.573, 7.714, 5.799], [1.184, 7.137, 10.438], [0.367, 1.914, 6.265], [4.869, 4.063, 5.614], [2.464, 3.359, 14.642], [4.868, 2.918, 7.948], [9.285, 6.987, 6.26], [3.149, 9.836, 8.817], [7.372, 7.423, 11.439], [9.59, 3.572, 8.586], [6.321, 9.27, 5.327], [1.707, 8.622, 14.061], [9.541, 9.507, 8.168], [1.799, 0.659, 10.848], [3.066, 2.214, 6.026], [3.012, 5.259, 10.31], [0.346, 6.641, 5.868], [4.902, 4.352, 21.562], [8.335, 4.354, 21.612], [6.622, 5.764, 22.04], [3.127, 0.758, 24.242], [6.631, 3.196, 21.791], [8.376, 9.85, 23.763], [4.804, 9.699, 21.677], [6.625, 7.445, 25.776], [1.736, 9.84, 18.471], [0.981, 3.144, 19.809], [10.172, 8.419, 21.873], [6.542, 1.717, 20.345], [10.126, 6.006, 24.253], [3.122, 4.632, 25.726], [8.38, 3.341, 25.349], [1.692, 6.083, 16.564], [4.878, 8.593, 25.347], [6.82, 0.908, 18.124], [1.378, 7.122, 23.96], [4.875, 1.876, 23.956], [4.877, 7.124, 23.958], [3.124, 9.882, 25.71], [8.604, 8.362, 19.888], [8.456, 9.566, 21.726], [5.049, 3.1, 19.782], [8.461, 3.199, 16.294], [1.365, 5.643, 20.242], [8.236, 0.376, 20.154], [10.125, 7.444, 25.776], [3.126, 6.005, 24.253], [6.737, 8.482, 21.784], [1.31, 4.189, 21.688], [3.097, 3.284, 21.604], [6.61, 8.449, 18.463], [6.626, 6.008, 24.25], [10.073, 1.701, 20.293], [10.13, 2.191, 25.769], [6.621, 0.52, 22.102], [8.376, 8.596, 25.348], [6.373, 3.752, 14.733], [8.381, 4.6, 23.77], [1.38, 1.876, 23.951], [1.372, 9.847, 23.762], [8.44, 2.987, 19.848], [6.629, 9.888, 25.719], [3.11, 6.087, 18.511], [4.882, 9.848, 23.764], [10.131, 4.634, 25.727], [1.43, 9.618, 21.741], [3.126, 2.188, 25.776], [3.049, 8.443, 21.934], [10.053, 5.719, 22.024], [4.872, 4.598, 23.77], [4.876, 3.341, 25.351], [4.815, 8.151, 20.271], [6.627, 4.634, 25.721], [3.181, 7.023, 20.449], [6.623, 7.155, 20.304], [10.128, 6.971, 20.356], [4.559, 3.425, 16.432], [8.375, 7.124, 23.959], [10.128, 0.756, 24.243], [6.626, 2.194, 25.772], [1.377, 8.591, 25.347], [6.626, 0.759, 24.244], [3.129, 7.442, 25.779], [10.126, 9.886, 25.718], [8.378, 1.875, 23.956], [10.469, 0.963, 15.727], [3.126, 0.433, 22.15], [1.379, 3.34, 25.349], [1.377, 4.596, 23.768], [10.268, 6.163, 18.353], [10.051, 3.132, 21.868], [0.245, 8.322, 14.65], [4.278, 4.467, 12.643], [6.528, 2.488, 16.513], [1.413, 8.243, 19.968], [0.362, 2.951, 15.175], [4.26, 3.44, 14.279], [10.07, 0.504, 22.039], [3.262, 8.575, 17.924], [4.67, 4.606, 17.984], [1.363, 0.458, 20.217], [1.419, 4.851, 18.321], [5.1, 5.661, 19.923], [4.913, 0.519, 20.173], [4.778, 6.114, 16.681], [1.883, 10.114, 13.387], [2.91, 8.227, 15.133], [10.057, 0.404, 18.349], [7.8, 9.796, 18.415], [10.348, 1.105, 12.654], [5.528, 0.76, 12.028], [2.981, 3.685, 18.381], [0.322, 3.81, 17.281], [8.294, 5.748, 20.041], [4.659, 1.776, 13.76], [10.115, 5.03, 14.849], [3.275, 5.776, 22.035], [6.513, 4.144, 17.925], [3.241, 7.221, 16.705], [8.201, 4.592, 14.743], [8.656, 4.56, 17.993], [9.818, 6.823, 12.249], [10.189, 6.868, 16.007], [2.779, 0.833, 18.025], [3.155, 1.904, 19.795]]}, "structure_after_r2SCAN": {"cell_angstrom": [10.5, 10.5, 31.0], "elements": "O O Si O O O O O O Si Si O Si Si Si O O O Si O O O Si O O O Si Si O O Si O O O Si O Si O O Si O O O O O Si O Si O Si Si O O Si Si Si O O O O O Si O O O O Si Si O O O O Hf Hf O Hf O O Hf O Hf O O Hf Hf O Hf O Hf O O O O O O Hf O O O O O Hf O Hf O O Hf Hf O O Hf O O O O O O O O O Hf O O O O Hf O O Hf Hf Hf O O Hf O Hf Hf O O O O O Hf O O O O O Tm O Tm Nb O O Nb O Nb O O O O O O Nb O Tm O O O O O O O Nb Nb Tm O Tm O Tm", "tags": "100001000111110101000100000111101001000111011101100111001001000100101010111212121111222121222211111122111121212122212122121122121111222222221122111111111111111111111111111111111111", "positions_angstrom": [[5.332, 4.43, 10.205], [2.27, 1.735, 8.411], [4.449, 5.534, 6.214], [8.019, 7.15, 5.221], [8.524, 3.012, 6.446], [0.593, 4.499, 10.509], [5.318, 6.712, 5.473], [0.569, 9.319, 8.661], [6.514, 10.289, 7.711], [2.919, 0.784, 9.614], [0.51, 7.76, 11.787], [5.771, 8.65, 9.718], [9.903, 10.521, 16.649], [0.904, 0.159, 12.036], [6.81, 8.898, 8.529], [9.001, 3.074, 13.696], [5.598, 1.404, 5.848], [8.327, 9.052, 9.15], [6.651, 0.181, 6.113], [6.735, 7.722, 7.419], [9.37, 0.597, 7.865], [1.803, 7.642, 12.776], [8.494, 4.187, 7.558], [1.124, 5.967, 8.337], [9.398, 8.479, 6.912], [2.342, 7.92, 7.19], [1.857, 1.486, 6.824], [9.585, 4.044, 10.151], [4.255, 1.221, 10.371], [8.075, 5.988, 16.106], [8.896, 2.026, 12.424], [7.057, 4.287, 8.259], [7.512, 1.247, 12.412], [2.818, 5.676, 6.12], [5.484, 4.293, 8.603], [0.394, 9.236, 16.935], [4.62, 2.615, 6.346], [8.17, 0.663, 5.676], [8.886, 5.684, 7.142], [5.831, 8.069, 11.243], [0.103, 9.312, 11.608], [4.853, 6.787, 11.421], [1.88, 10.378, 6.592], [5.47, 9.24, 12.254], [9.066, 2.826, 11.031], [1.462, 5.713, 9.884], [4.791, 5.529, 7.809], [4.332, 5.301, 11.145], [7.702, 5.541, 13.012], [1.972, 9.331, 7.825], [1.638, 6.504, 6.87], [8.625, 5.336, 10.482], [8.39, 9.832, 16.566], [8.35, 6.328, 11.734], [9.27, 1.555, 6.542], [6.573, 7.714, 5.799], [1.02, 7.152, 10.418], [0.367, 1.914, 6.265], [4.869, 4.063, 5.614], [2.386, 3.444, 14.574], [4.868, 2.918, 7.948], [9.285, 6.987, 6.26], [3.149, 9.836, 8.817], [7.349, 7.512, 11.384], [9.59, 3.572, 8.586], [6.321, 9.27, 5.327], [1.679, 8.737, 13.974], [9.541, 9.507, 8.168], [1.758, 0.707, 10.796], [3.066, 2.214, 6.026], [2.962, 5.362, 10.313], [0.346, 6.641, 5.868], [4.755, 4.559, 21.462], [8.188, 4.56, 21.505], [6.487, 5.984, 21.953], [2.981, 0.983, 24.129], [6.491, 3.413, 21.684], [8.231, 10.074, 23.651], [4.671, 9.899, 21.566], [6.48, 7.669, 25.664], [1.587, 10.005, 18.34], [0.838, 3.311, 19.748], [10.041, 8.614, 21.793], [6.39, 1.92, 20.237], [9.981, 6.23, 24.141], [2.977, 4.856, 25.614], [8.234, 3.566, 25.237], [1.602, 6.255, 16.472], [4.732, 8.817, 25.235], [6.662, 1.108, 18.095], [1.232, 7.346, 23.848], [4.73, 2.101, 23.844], [4.731, 7.348, 23.846], [2.979, 10.106, 25.597], [8.523, 8.59, 19.786], [8.333, 9.765, 21.622], [4.882, 3.288, 19.709], [8.345, 3.324, 16.245], [1.235, 5.828, 20.128], [8.094, 0.586, 20.076], [9.979, 7.668, 25.663], [2.981, 6.229, 24.141], [6.613, 8.698, 21.669], [1.149, 4.388, 21.58], [2.946, 3.511, 21.511], [6.519, 8.621, 18.391], [6.48, 6.233, 24.138], [9.919, 1.903, 20.206], [9.985, 2.416, 25.657], [6.468, 0.74, 21.998], [8.231, 8.82, 25.236], [6.265, 3.875, 14.664], [8.236, 4.825, 23.658], [1.235, 2.1, 23.839], [1.226, 10.072, 23.65], [8.307, 3.195, 19.753], [6.483, 10.112, 25.607], [3.011, 6.257, 18.421], [4.736, 10.073, 23.651], [9.986, 4.858, 25.615], [1.282, 9.811, 21.628], [2.981, 2.413, 25.664], [2.912, 8.662, 21.819], [9.92, 5.925, 21.913], [4.726, 4.822, 23.658], [4.73, 3.565, 25.239], [4.686, 8.344, 20.184], [6.481, 4.859, 25.609], [3.046, 7.227, 20.334], [6.486, 7.352, 20.202], [9.996, 7.173, 20.242], [4.44, 3.578, 16.37], [8.23, 7.349, 23.846], [9.983, 0.981, 24.131], [6.481, 2.419, 25.66], [1.231, 8.816, 25.235], [6.481, 0.983, 24.132], [2.983, 7.666, 25.667], [9.98, 10.11, 25.606], [8.232, 2.1, 23.844], [10.345, 1.107, 15.628], [2.97, 0.661, 22.02], [1.234, 3.565, 25.237], [1.231, 4.821, 23.656], [10.138, 6.349, 18.246], [9.887, 3.333, 21.793], [0.222, 8.464, 14.572], [4.201, 4.521, 12.588], [6.418, 2.59, 16.422], [1.272, 8.424, 19.869], [0.277, 3.096, 15.072], [4.174, 3.507, 14.194], [9.933, 0.716, 21.946], [3.12, 8.738, 17.851], [4.561, 4.737, 17.892], [1.182, 0.617, 20.086], [1.304, 5.067, 18.203], [4.99, 5.851, 19.838], [4.766, 0.707, 20.07], [4.713, 6.272, 16.637], [1.864, 10.223, 13.316], [2.882, 8.36, 15.051], [9.823, 0.583, 18.239], [7.68, 10.005, 18.327], [10.325, 1.228, 12.598], [5.49, 0.779, 12.001], [2.836, 3.863, 18.31], [0.228, 3.985, 17.193], [8.155, 5.953, 19.933], [4.611, 1.82, 13.767], [10.01, 5.14, 14.758], [3.14, 6.004, 21.935], [6.396, 4.244, 17.875], [3.178, 7.379, 16.63], [8.083, 4.685, 14.638], [8.528, 4.726, 17.886], [9.738, 6.918, 12.298], [10.081, 6.988, 15.867], [2.605, 1.017, 17.921], [2.982, 2.08, 19.726]]}, "notes_on_the_results": {"known_limit": "Where our DFT code holds a lanthanide's 4f shell in the core, it uses pslibrary's PAW files with an added f projector. That projector was set by agreement with VASP, so a repeat in VASP isn't wholly independent. "}, "run_times": ["melt and quench of 2 cells with the learned potential PET-MAD, 64 runs (180 atoms): 2,581 to 5,042 s each on 4 vCPUs (AMD EPYC, Intel Xeon).", "r²SCAN relaxation in our DFT code, 128 runs (180 atoms): 157 to 736 s each on 16 vCPUs (AMD EPYC, Intel Xeon).", "HSE06 single point in our DFT code, 4 runs (180 atoms): 952 to 1,019 s each on 16 vCPUs (AMD EPYC)."]}